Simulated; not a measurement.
{"formula": "Rb2LiGaF6", "space_group": "R-3m", "property": "lattice thermal conductivity", "of": {"temperature_K": 600}, "method": {"name": "the phonons' Boltzmann equation with three-phonon, four-phonon and isotope scattering, and wave-like tunnelling between branches, on forces from r²SCAN", "program": "The DFT code, phono3py 4.13 and FourPhonon 1.3, with our own scripts for the force constants", "known_error": "In our tests near 300 K, some in PBEsol, crystals that were too anharmonic for this method or had imaginary modes came out at 0.3 to 4 times the measured value."}, "notes": ["An element's sites are numbered in the order in which the structure lists them.", "Wavevectors q are in the reciprocal axes of the conventional cell.", "The remaining notes are on the crystal's structure and ground state.", "The gap of a halide in r²SCAN is typically 25 to 35% too narrow, by our tests."], "caution": "Some of these results are doubtful; see the notes after them.", "structure": {"cell": {"a": 5.839, "c": 28.397}, "sites": [["Rb", "6c", 0, 0, 0.1275], ["Rb", "6c", 0, 0, 0.2833], ["Li", "6c", 0, 0, 0.4039], ["Ga", "3a", 0, 0, 0], ["Ga", "3b", 0, 0, 0.5], ["F", "18h", 0.1481, 0.8519, 0.4593], ["F", "18h", 0.1559, 0.8441, 0.0381]], "relaxed_in": "r²SCAN", "starting_structure": "a measured one from the Crystallography Open Database"}, "values": {"conductivity_W_per_m_K": null}, "ground_state": {"method": "r²SCAN", "program": "dft", "energy_above_hull_meV_per_atom": 0, "magnetic_order": "none"}, "notes_on_the_results": {"notes": ["The conductivity isn't settled, since in displacements as large as thermal motion's at 600 K the cubic forces are 32.3% of the harmonic ones, and we trust force constants of the lattice at rest only up to 30%. The fitted force constants give no imaginary phonon.", "Its phonons' widths are on average 21.8% of their frequencies, counting none as over 100%, where we trust this perturbation theory only up to 8%. Without four-phonon scattering, whose calculated rates are unsure once they are so high, the mean width would be 9.9%. The solution itself came to 0.82 W/(m K), as a mean over directions. That and the figures below may be far off, and count as no values. In our tests, crystals that were too anharmonic mostly came out at 0.4 to 0.9 times their measured conductivities, but CuI at 4 times. The force constants were fitted to the forces in 70 randomly displaced supercells, with Born charges found by perturbation theory with r²SCAN.", "The conductivity is the same in every direction, to within 0.1%.", "The heat capacity is 2.86 MJ/(m³ K). In displacements as large as classical thermal motion's, the cubic forces are 32% of the harmonic ones. The strongest bonds set that figure, which says little of a loosely held atom. Over all the modes, most of which carry little heat, the phonons' widths are on average 21.8% of their frequencies, and would be 9.9% without four-phonon scattering. Four-phonon collisions make 33% of the scattering of those that carry the heat.", "Half of the heat is carried by phonons below 43 cm⁻¹, and nine tenths below 126, in a spectrum that reaches 554. Half is carried by free paths of over 3.7 nm, in modes that hold 0.56% of the heat capacity. Half is carried by phonons that are faster than 2.2 km/s, and half by those that live longer than 1.6 ps. These medians follow whichever modes still carry the heat, so more scattering can raise them.", "By frequency, in steps of 50 cm⁻¹ from zero, the shares of the heat are 58, 30, 5, 0, 0, 2 and 1%, with 4% above 350. By branch, counted from the lowest at each wavevector, the first 6 carry 19, 32, 24, 4, 5 and 1%, and the other 54 together 15%.", "These are the 8 modes with the largest shares of the heat on this mesh of 441 wavevectors, each with its number of equivalent wavevectors, its frequency, speed and lifetime, and their joint share: branch 3 at q = (1/7, 0, 0), ×6, 40 cm⁻¹, 4.0 km/s, 2.2 ps, 4.5%; branch 3 at q = (0, 0, 1/3), ×2, 19 cm⁻¹, 4.7 km/s, 14 ps, 4.5%; branch 3 at q = (1/7, 0, 1/3), ×6, 43 cm⁻¹, 3.9 km/s, 2.2 ps, 3.8%; branch 2 at q = (0, 1/7, 1/3), ×6, 26 cm⁻¹, 2.6 km/s, 4.7 ps, 3.6%; branch 2 at q = (1/7, 0, 0), ×6, 23 cm⁻¹, 2.4 km/s, 4.7 ps, 3.5%; branch 2 at q = (1/7, 0, 1/3), ×6, 25 cm⁻¹, 2.5 km/s, 4.6 ps, 3.3%; branch 3 at q = (0, 1/7, 1/3), ×6, 42 cm⁻¹, 3.9 km/s, 1.6 ps, 2.8%; branch 2 at q = (0, 1/7, 2/3), ×6, 33 cm⁻¹, 2.5 km/s, 4.2 ps, 2.2%. The modes nearest Γ also stand for the longer waves that the mesh misses, so their shares, and those of the lowest frequencies, depend on the mesh. The four-phonon rates are sampled at random, so the lifetime and share of a mode that is scattered mostly that way can be far off.", "It would be 25% higher without four-phonon scattering, the same with one isotope of each element, and the same by relaxation times. Tunnelling between modes gives 58% of it, or 0.48 W/(m K), which is left out of the shares of the heat above. Our own correction for the longest sound waves, which phono3py's mesh samples poorly, gives 5% of the conductivity. In grains of 100 nm, whose walls scatter every phonon, it is 0.80 W/(m K), or 98% as much. That includes 0.48 W/(m K) of tunnelling, which was calculated again with the walls' scattering added to the modes' widths. Of the heat in those grains, tunnelling aside, half is carried below 44 cm⁻¹ and nine tenths below 133, and the lowest three branches carry 74%. Tunnelling isn't calculated again for the mean values without four-phonon scattering and with one isotope of each element, but is held at 0.48 W/(m K).", "By the fitted force constants, the lowest optical mode at Γ is 59 cm⁻¹, moving the atoms mostly perpendicular to c, with 40% of its kinetic energy on Rb (22% on Rb1 and 18% on Rb2), 33% on F (17% on F1 and 16% on F2) and 25% on Ga (12% on Ga1 and 12% on Ga2); and the lowest mode of the waves that double the cell, at q = (0, 0, 3/2), is 37 cm⁻¹, moving the atoms mostly perpendicular to c, with 50% of its kinetic energy on Rb (44% on Rb1), 30% on F (29% on F1) and 20% on Ga (20% on Ga2). Under 40 cm⁻¹ the fit can be off by tens of cm⁻¹, and can hide a weak instability. A mode can be low because its atoms are heavy, so these shares needn't show which atom is held most loosely.", "At 600 K its phonons are strongly damped. Heat then also shifts their frequencies, which is left out, and can change the value by a third or more.", "A separate calculation of its harmonic spectrum, by frozen waves, found no imaginary mode at its own wavevectors."]}, "run_times": {"this_property": ["Drawing of randomly displaced supercells: 2 s on 4 vCPUs (AMD EPYC).", "r²SCAN single point, 67 runs: from 10 s (80 atoms, 2 k-points) to 73 s (100 atoms, 6 k-points) on 4 vCPUs, summing to 38 min.", "r²SCAN single point, 2 runs: 10 s (80 atoms, 6 k-points) and 12 s (100 atoms, 3 k-points) on 16 vCPUs (Intel Xeon 6975P-C).", "r²SCAN single point, 4 runs: from 14 s (80 atoms, 4 k-points) to 38 s (100 atoms, 6 k-points) on 4 vCPUs, summing to 1.9 min.", "r²SCAN single point (60 atoms, 9 k-points): 29 s on 16 vCPUs (Intel Xeon).", "r²SCAN DFPT permittivity and Born charges with their ground state (20 atoms, 32 k-points, further k-points of its own for the field's response): 17 s on 4 vCPUs (AMD EPYC 9R45).", "phono3py and FourPhonon, phonon Boltzmann transport with three-phonon scattering and randomly sampled four-phonon processes, after a fit of force constants to given forces (20 atoms, 441 three-phonon q-points): 6.3 min on 16 vCPUs (AMD EPYC).", "Together these used 4.6 vCPU-hours."]}}